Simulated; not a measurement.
{"formula": "CaHAsO4·2H2O", "space_group": "Cc", "property": "Seebeck coefficient against doping and temperature", "of": {"carriers": "electrons"}, "method": {"name": "Boltzmann equation at a constant relaxation time, on r²SCAN's bands with spin–orbit coupling and without rVV10", "program": "The DFT code and BoltzTraP2 26.3.1", "known_error": "In our only tests with gaps over 1 eV in r²SCAN, on three oxides and TiCoSb, whose gaps reach 2.2 eV, it fell short of all 14 measured coefficients, typically by a third."}, "notes": ["BoltzTraP2 interpolated the bands from 101 k-points that symmetry leaves distinct, and misses further points near the edges by about 1 meV.", "Each mass is that of one parabolic band with as many electrons and the same conductivity or Seebeck coefficient.", "The values without an axis are for grains of all orientations side by side. In so low a symmetry the axes are the conductivity's principal ones, which are found anew at each doping and temperature.", "While one sign of carrier conducts, the coefficient depends on how the relaxation time changes with energy, and not on its length. The second set of values has scattering in proportion to the density of states, which in doped crystals missed measurements by more, nearly always falling short, and sometimes had the wrong sign.", "The highest power factor is sought among the dopings of 10¹⁷ to 10²¹ per cm³ that give the coefficient the carriers' own sign, and leave the Fermi level within 0.5 eV of the gap.", "Doping only moves the Fermi level in the static crystal's bands, which is crude at 10²¹ per cm³. Phonon drag and polarons are left out, and whether the crystal can be so doped or so heated isn't calculated.", "The remaining notes are on the crystal's structure and ground state.", "The gap in r²SCAN+rVV10 is typically 20 to 30% too narrow, by our tests."], "caution": "Some of these results are doubtful; see the notes after them.", "structure": {"cell": {"a": 6.506, "b": 15.32, "c": 5.922, "beta": 121.09}, "sites": [["Ca", "4a", 0, 0.1714, 0], ["H", "4a", 0.0929, 0.4337, 0.1073], ["H", "4a", 0.2487, 0.0095, 0.3468], ["H", "4a", 0.2353, 0.085, 0.5176], ["H", "4a", 0.2625, 0.4899, 0.7695], ["H", "4a", 0.2982, 0.3344, 0.9051], ["As", "4a", 0.4806, 0.1753, 0.9844], ["O", "4a", 0.0878, 0.2792, 0.3113], ["O", "4a", 0.2363, 0.374, 0.7485], ["O", "4a", 0.2505, 0.0737, 0.3628], ["O", "4a", 0.2514, 0.4466, 0.2585], ["O", "4a", 0.2633, 0.1012, 0.8289], ["O", "4a", 0.374, 0.2494, 0.109]], "relaxed_in": "r²SCAN+rVV10", "starting_structure": "a measured one from the Crystallography Open Database"}, "values": {"net_doping_per_cm3": [1e+18, 1e+19, 1e+20, 1e+21], "seebeck_coefficient_microvolt_per_K": {"300 K": [-412, -220, -73, null], "600 K": [-502, -307, -131, null], "900 K": [-556, -359, -174, null]}, "seebeck_coefficient_with_scattering_by_density_of_states_microvolt_per_K": {"300 K": [-362, -176, -46, null], "600 K": [-452, -258, -91, null], "900 K": [-504, -308, -127, null]}, "seebeck_coefficient_by_axis_microvolt_per_K": {"best conducting": {"300 K": [-412, -220, -73, null], "600 K": [-503, -307, -131, null], "900 K": [-557, -360, -175, null]}, "second": {"300 K": [-412, -221, -73, null], "600 K": [-503, -307, -131, null], "900 K": [-557, -360, -175, null]}, "third": {"300 K": [-412, -220, -72, null], "600 K": [-502, -306, -130, null], "900 K": [-555, -358, -172, null]}}, "conductivity_over_relaxation_time_1e18_per_ohm_m_s": {"300 K": [0.052, 0.52, 4.9, null], "600 K": [0.05, 0.5, 4.8, null], "900 K": [0.048, 0.48, 4.6, null]}, "conductivity_over_relaxation_time_by_axis_1e18_per_ohm_m_s": {"best conducting": {"300 K": [0.053, 0.53, 5.0, null], "600 K": [0.051, 0.51, 4.9, null], "900 K": [0.049, 0.49, 4.8, null]}, "second": {"300 K": [0.052, 0.52, 5.0, null], "600 K": [0.05, 0.5, 4.8, null], "900 K": [0.049, 0.48, 4.7, null]}, "third": {"300 K": [0.051, 0.5, 4.8, null], "600 K": [0.049, 0.48, 4.6, null], "900 K": [0.047, 0.46, 4.5, null]}}, "fermi_level_above_the_conduction_band_bottom_eV": {"300 K": [-0.06, 0.01, 0.14, null], "600 K": [-0.17, -0.05, 0.12, null], "900 K": [-0.31, -0.13, 0.1, null]}, "conductivity_mass_in_electron_masses": {"300 K": [0.54, 0.55, 0.57, null], "600 K": [0.56, 0.57, 0.59, null], "900 K": [0.59, 0.59, 0.61, null]}, "seebeck_mass_in_electron_masses": {"300 K": [0.53, 0.53, 0.54, null], "600 K": [0.54, 0.54, 0.54, null], "900 K": [0.54, 0.54, 0.55, null]}, "highest_power_factor_over_relaxation_time_1e10_W_per_m_K2_s": {"300 K": 3.0, "600 K": 8.2, "900 K": 15}, "doping_at_that_power_factor_per_cm3": {"300 K": 3e+19, "600 K": 9e+19, "900 K": 2e+20}, "seebeck_coefficient_at_that_power_factor_microvolt_per_K": {"300 K": -131, "600 K": -136, "900 K": -139}, "gap_of_these_bands_eV": 5.08}, "ground_state": {"method": "r²SCAN+rVV10", "program": "dft", "energy_above_hull_meV_per_atom": 1, "magnetic_order": "none"}, "notes_on_the_results": {"notes": ["The bands have a gap of 5.08 eV, against a gap of 5.08 eV without spin–orbit coupling.", "Within 0.3 eV of their bottom, the conduction bands have minima at Γ (one valley).", "A null Seebeck coefficient at one doping is where the Fermi level would lie over 0.5 eV beyond the gap, which wasn't calculated.", "The remaining notes are on the crystal's structure and ground state.", "Learned potentials relaxed some other structures of this formula and put them higher, and DFT didn't calculate them, so one may still be lower."]}, "run_times": {"this_property": ["r²SCAN single point (26 atoms, 40 k-points): 20 s on 4 vCPUs (AMD EPYC).", "r²SCAN single point (26 atoms, 168 k-points): 15 s on 16 vCPUs (AMD EPYC).", "r²SCAN single point with band energies, 2 runs (26 atoms, 40 k-points): 9 s (bands at 20 k-points) and 18 s (bands at 92 k-points) on 16 vCPUs (AMD EPYC).", "r²SCAN single point with band energies (26 atoms, 40 k-points, bands at 15 k-points): 25 s on 4 vCPUs (AMD EPYC).", "r²SCAN+SOC single point with band energies, 3 runs (26 atoms, 40 k-points): from 19 s (bands at 5 k-points) to 65 s (bands at 70 k-points) on 16 vCPUs (Intel Xeon), summing to 2.1 min.", "BoltzTraP2, band interpolation and Boltzmann transport (26 atoms, 30 bands, 101 irreducible k-points): 13 s on 4 vCPUs (AMD EPYC).", "BoltzTraP2, band interpolation and search for valleys (26 atoms, 30 bands, 101 irreducible k-points): 5 s on 4 vCPUs (AMD EPYC).", "Together these used 50 vCPU-minutes."]}}